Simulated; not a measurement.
{"series": "Monolayers of SnS's type, with Sn and X above, Pb and Te below", "what_changes": "the element X", "about": "These values are gathered from the members' own records, and the series may have further members that aren't given here. A pair of members is compared in the methods that have both. The methods disagree on it if two put it in opposite orders, each by more than any stated margin, and it's otherwise too close to tell if one is within that margin. Signs are counted likewise. A percentage is null where the mean size is within the margin. Agreement between methods doesn't show that they're right.", "quantities": [{"quantity": "the size of the polarisation along x, in pC/m", "methods_and_checks": ["Plane-wave PAW DFT in VASP, for free-standing layers with static nuclei, each in its method's own structure. Any values in HSE06 or the RPA are instead single points on the r²SCAN+rVV10 structures. Each layer's type of structure is assumed, and it may never have been made in that form. The layer has two puckered planes, in a rectangular cell of 4 atoms. Its polar shift is the metals' along x (armchair), against the chalcogens that they face across the layer. The barrier is the top of the path over the polar form, with that form's lattice held. A free lattice could instead turn its polar axis by way of the form with the shift along the diagonal, which lies far lower. Polarisations, energies and gaps weren't checked against measurements. r²SCAN+rVV10's polar displacements are 21% off those measured in bulk crystals."], "members": [{"member": "PbSnSeTe (Sn and Se above, Pb and Te below)", "note": "In r²SCAN+rVV10 another form lies lower. In LDA its energies are single points with 20×20 k-points, which is finer than in most cases.", "r²SCAN+rVV10": 235.0, "r²SCAN": 252.0, "PBEsol": 182.0, "LDA": 182.0, "HSE06": 231.0}, {"member": "PbSnTe₂ (Sn and Te above, Pb and Te below)", "note": "Its HSE06 values are at 500 eV and 10×10 k-points, which is finer than in most cases.", "r²SCAN+rVV10": 141.0, "r²SCAN": 175.0, "HSE06": 138.0, "PBEsol": 0.0, "LDA": 0.0}], "agreement": {"margin": 2.0, "all methods": {"on_each_member's_sign": {"agree": 1, "disagree": 0, "too_close_to_tell": 1}, "on_each_pair's_order": {"agree": 1, "disagree": 0}}, "r²SCAN against r²SCAN+rVV10": {"on_each_member's_sign": {"agree": 2, "disagree": 0}, "on_each_pair's_order": {"agree": 1, "disagree": 0}, "mean_difference": 25.5, "mean_absolute_difference_as_percent_of_the_mean_size": 13.6, "mean_absolute_difference_in_changes_between_members_as_percent_of_their_mean_size": 18.1}, "PBEsol against r²SCAN+rVV10": {"on_each_member's_sign": {"agree": 1, "disagree": 0, "too_close_to_tell": 1}, "on_each_pair's_order": {"agree": 1, "disagree": 0}, "mean_difference": -97.0, "mean_absolute_difference_as_percent_of_the_mean_size": 51.6, "mean_absolute_difference_in_changes_between_members_as_percent_of_their_mean_size": 93.6}, "LDA against r²SCAN+rVV10": {"on_each_member's_sign": {"agree": 1, "disagree": 0, "too_close_to_tell": 1}, "on_each_pair's_order": {"agree": 1, "disagree": 0}, "mean_difference": -97.0, "mean_absolute_difference_as_percent_of_the_mean_size": 51.6, "mean_absolute_difference_in_changes_between_members_as_percent_of_their_mean_size": 93.6}, "HSE06 against r²SCAN+rVV10": {"on_each_member's_sign": {"agree": 2, "disagree": 0}, "on_each_pair's_order": {"agree": 1, "disagree": 0}, "mean_difference": -3.5, "mean_absolute_difference_as_percent_of_the_mean_size": 1.9, "mean_absolute_difference_in_changes_between_members_as_percent_of_their_mean_size": 1.1}}}, {"quantity": "the barrier to uniform reversal with the lattice held, in meV per cell", "methods_and_checks": ["Plane-wave PAW DFT in VASP, for free-standing layers with static nuclei, each in its method's own structure. Any values in HSE06 or the RPA are instead single points on the r²SCAN+rVV10 structures. Each layer's type of structure is assumed, and it may never have been made in that form. The layer has two puckered planes, in a rectangular cell of 4 atoms. Its polar shift is the metals' along x (armchair), against the chalcogens that they face across the layer. The barrier is the top of the path over the polar form, with that form's lattice held. A free lattice could instead turn its polar axis by way of the form with the shift along the diagonal, which lies far lower. Polarisations, energies and gaps weren't checked against measurements. r²SCAN+rVV10's polar displacements are 21% off those measured in bulk crystals."], "members": [{"member": "PbSnSeTe (Sn and Se above, Pb and Te below)", "note": "In r²SCAN+rVV10 another form lies lower. In LDA its energies are single points with 20×20 k-points, which is finer than in most cases.", "r²SCAN+rVV10": 72.31, "r²SCAN": 94.04, "PBEsol": 21.59, "LDA": 18.06, "HSE06": 71.86}, {"member": "PbSnTe₂ (Sn and Te above, Pb and Te below)", "note": "Its HSE06 values are at 500 eV and 10×10 k-points, which is finer than in most cases.", "r²SCAN+rVV10": 3.17, "r²SCAN": 8.28, "HSE06": 3.46}], "agreement": {"margin": 0.5, "all methods": {"on_each_member's_sign": {"agree": 2, "disagree": 0}, "on_each_pair's_order": {"agree": 1, "disagree": 0}}, "r²SCAN against r²SCAN+rVV10": {"on_each_member's_sign": {"agree": 2, "disagree": 0}, "on_each_pair's_order": {"agree": 1, "disagree": 0}, "mean_difference": 13.4, "mean_absolute_difference_as_percent_of_the_mean_size": 35.6, "mean_absolute_difference_in_changes_between_members_as_percent_of_their_mean_size": 24.0}, "HSE06 against r²SCAN+rVV10": {"on_each_member's_sign": {"agree": 2, "disagree": 0}, "on_each_pair's_order": {"agree": 1, "disagree": 0}, "mean_difference": -0.08, "mean_absolute_difference_as_percent_of_the_mean_size": 1.0, "mean_absolute_difference_in_changes_between_members_as_percent_of_their_mean_size": 1.1}}}, {"quantity": "the energy with no polar shift over the polar form's, on that form's lattice, in meV per cell", "methods_and_checks": ["Plane-wave PAW DFT in VASP, for free-standing layers with static nuclei, each in its method's own structure. Any values in HSE06 or the RPA are instead single points on the r²SCAN+rVV10 structures. Each layer's type of structure is assumed, and it may never have been made in that form. The layer has two puckered planes, in a rectangular cell of 4 atoms. Its polar shift is the metals' along x (armchair), against the chalcogens that they face across the layer. The barrier is the top of the path over the polar form, with that form's lattice held. A free lattice could instead turn its polar axis by way of the form with the shift along the diagonal, which lies far lower. Polarisations, energies and gaps weren't checked against measurements. r²SCAN+rVV10's polar displacements are 21% off those measured in bulk crystals."], "members": [{"member": "PbSnSeTe (Sn and Se above, Pb and Te below)", "note": "In r²SCAN+rVV10 another form lies lower. In LDA its energies are single points with 20×20 k-points, which is finer than in most cases.", "r²SCAN+rVV10": 125.39, "r²SCAN": 157.81, "PBEsol": 43.8, "LDA": 36.63, "HSE06": 121.6}, {"member": "PbSnTe₂ (Sn and Te above, Pb and Te below)", "note": "Its HSE06 values are at 500 eV and 10×10 k-points, which is finer than in most cases.", "r²SCAN+rVV10": 6.27, "r²SCAN": 14.72, "PBEsol": 0.0, "LDA": 0.01, "HSE06": 7.34}], "agreement": {"margin": 0.5, "all methods": {"on_each_member's_sign": {"agree": 1, "disagree": 0, "too_close_to_tell": 1}, "on_each_pair's_order": {"agree": 1, "disagree": 0}}, "r²SCAN against r²SCAN+rVV10": {"on_each_member's_sign": {"agree": 2, "disagree": 0}, "on_each_pair's_order": {"agree": 1, "disagree": 0}, "mean_difference": 20.4, "mean_absolute_difference_as_percent_of_the_mean_size": 31.0, "mean_absolute_difference_in_changes_between_members_as_percent_of_their_mean_size": 20.1}, "PBEsol against r²SCAN+rVV10": {"on_each_member's_sign": {"agree": 1, "disagree": 0, "too_close_to_tell": 1}, "on_each_pair's_order": {"agree": 1, "disagree": 0}, "mean_difference": -43.9, "mean_absolute_difference_as_percent_of_the_mean_size": 66.7, "mean_absolute_difference_in_changes_between_members_as_percent_of_their_mean_size": 63.2}, "LDA against r²SCAN+rVV10": {"on_each_member's_sign": {"agree": 1, "disagree": 0, "too_close_to_tell": 1}, "on_each_pair's_order": {"agree": 1, "disagree": 0}, "mean_difference": -47.5, "mean_absolute_difference_as_percent_of_the_mean_size": 72.2, "mean_absolute_difference_in_changes_between_members_as_percent_of_their_mean_size": 69.3}, "HSE06 against r²SCAN+rVV10": {"on_each_member's_sign": {"agree": 2, "disagree": 0}, "on_each_pair's_order": {"agree": 1, "disagree": 0}, "mean_difference": -1.36, "mean_absolute_difference_as_percent_of_the_mean_size": 3.7, "mean_absolute_difference_in_changes_between_members_as_percent_of_their_mean_size": 4.1}}}, {"quantity": "the polar shift along x, in Å", "methods_and_checks": ["Plane-wave PAW DFT in VASP, for free-standing layers with static nuclei, each in its method's own structure. Any values in HSE06 or the RPA are instead single points on the r²SCAN+rVV10 structures. Each layer's type of structure is assumed, and it may never have been made in that form. The layer has two puckered planes, in a rectangular cell of 4 atoms. Its polar shift is the metals' along x (armchair), against the chalcogens that they face across the layer. The barrier is the top of the path over the polar form, with that form's lattice held. A free lattice could instead turn its polar axis by way of the form with the shift along the diagonal, which lies far lower. Polarisations, energies and gaps weren't checked against measurements. r²SCAN+rVV10's polar displacements are 21% off those measured in bulk crystals."], "members": [{"member": "PbSnSeTe (Sn and Se above, Pb and Te below)", "note": "In r²SCAN+rVV10 another form lies lower. In LDA its energies are single points with 20×20 k-points, which is finer than in most cases.", "r²SCAN+rVV10": 0.322, "r²SCAN": 0.358, "PBEsol": 0.23, "LDA": 0.218}, {"member": "PbSnTe₂ (Sn and Te above, Pb and Te below)", "note": "Its HSE06 values are at 500 eV and 10×10 k-points, which is finer than in most cases.", "r²SCAN+rVV10": 0.149, "r²SCAN": 0.197, "PBEsol": -0.002, "LDA": -0.002}], "agreement": {"margin": 0.01, "all methods": {"on_each_member's_sign": {"agree": 1, "disagree": 0, "too_close_to_tell": 1}, "on_each_pair's_order": {"agree": 1, "disagree": 0}}, "r²SCAN against r²SCAN+rVV10": {"on_each_member's_sign": {"agree": 2, "disagree": 0}, "on_each_pair's_order": {"agree": 1, "disagree": 0}, "mean_difference": 0.042, "mean_absolute_difference_as_percent_of_the_mean_size": 17.8, "mean_absolute_difference_in_changes_between_members_as_percent_of_their_mean_size": 6.9}, "PBEsol against r²SCAN+rVV10": {"on_each_member's_sign": {"agree": 1, "disagree": 0, "too_close_to_tell": 1}, "on_each_pair's_order": {"agree": 1, "disagree": 0}, "mean_difference": -0.121, "mean_absolute_difference_as_percent_of_the_mean_size": 51.6, "mean_absolute_difference_in_changes_between_members_as_percent_of_their_mean_size": 34.1}, "LDA against r²SCAN+rVV10": {"on_each_member's_sign": {"agree": 1, "disagree": 0, "too_close_to_tell": 1}, "on_each_pair's_order": {"agree": 1, "disagree": 0}, "mean_difference": -0.128, "mean_absolute_difference_as_percent_of_the_mean_size": 54.1, "mean_absolute_difference_in_changes_between_members_as_percent_of_their_mean_size": 27.2}}}, {"quantity": "the gap, in eV", "methods_and_checks": ["Plane-wave PAW DFT in VASP, for free-standing layers with static nuclei, each in its method's own structure. Any values in HSE06 or the RPA are instead single points on the r²SCAN+rVV10 structures. Each layer's type of structure is assumed, and it may never have been made in that form. The layer has two puckered planes, in a rectangular cell of 4 atoms. Its polar shift is the metals' along x (armchair), against the chalcogens that they face across the layer. The barrier is the top of the path over the polar form, with that form's lattice held. A free lattice could instead turn its polar axis by way of the form with the shift along the diagonal, which lies far lower. Polarisations, energies and gaps weren't checked against measurements. r²SCAN+rVV10's polar displacements are 21% off those measured in bulk crystals."], "members": [{"member": "PbSnSeTe (Sn and Se above, Pb and Te below)", "note": "In r²SCAN+rVV10 another form lies lower. In LDA its energies are single points with 20×20 k-points, which is finer than in most cases.", "r²SCAN+rVV10": 1.381, "r²SCAN": 1.458, "PBEsol": 0.914, "LDA": 0.832, "HSE06": 1.581}, {"member": "PbSnTe₂ (Sn and Te above, Pb and Te below)", "note": "Its HSE06 values are at 500 eV and 10×10 k-points, which is finer than in most cases.", "r²SCAN+rVV10": 1.133, "r²SCAN": 1.2, "PBEsol": 0.802, "LDA": 0.746, "HSE06": 1.306}], "agreement": {"margin": 0.02, "all methods": {"on_each_member's_sign": {"agree": 2, "disagree": 0}, "on_each_pair's_order": {"agree": 1, "disagree": 0}}, "r²SCAN against r²SCAN+rVV10": {"on_each_member's_sign": {"agree": 2, "disagree": 0}, "on_each_pair's_order": {"agree": 1, "disagree": 0}, "mean_difference": 0.072, "mean_absolute_difference_as_percent_of_the_mean_size": 5.7, "mean_absolute_difference_in_changes_between_members_as_percent_of_their_mean_size": 4.0}, "PBEsol against r²SCAN+rVV10": {"on_each_member's_sign": {"agree": 2, "disagree": 0}, "on_each_pair's_order": {"agree": 1, "disagree": 0}, "mean_difference": -0.399, "mean_absolute_difference_as_percent_of_the_mean_size": 31.7, "mean_absolute_difference_in_changes_between_members_as_percent_of_their_mean_size": 54.8}, "LDA against r²SCAN+rVV10": {"on_each_member's_sign": {"agree": 2, "disagree": 0}, "on_each_pair's_order": {"agree": 1, "disagree": 0}, "mean_difference": -0.468, "mean_absolute_difference_as_percent_of_the_mean_size": 37.2, "mean_absolute_difference_in_changes_between_members_as_percent_of_their_mean_size": 65.3}, "HSE06 against r²SCAN+rVV10": {"on_each_member's_sign": {"agree": 2, "disagree": 0}, "on_each_pair's_order": {"agree": 1, "disagree": 0}, "mean_difference": 0.186, "mean_absolute_difference_as_percent_of_the_mean_size": 14.8, "mean_absolute_difference_in_changes_between_members_as_percent_of_their_mean_size": 10.9}}}]}